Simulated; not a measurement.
{"formula": "La4PdZn", "space_group": "F-43m", "property": "electric field gradients and quadrupole couplings", "method": {"name": "r²SCAN", "program": "our DFT code", "known_error": "In our tests on 74 crystals, 83 quadrupole couplings of various elements lay typically 10% from the measured ones, and within 25% four times in five, though small ones can be far off."}, "notes": ["The gradients are for atoms at rest. Vzz is the tensor's principal value of largest size. A coupling is the size of eQVzz/h, for the isotope's tabulated quadrupole moment Q (Stone, IAEA, INDC(NDS)-0833, 2021). A site's number counts its element's sites in the structure's order.", "The gradient at Pd is what is left of large parts that cancel. In our repeats of gradients over 0.3 × 10²¹ V/m² that passed our other checks, our DFT code's and VASP's sizes differed by over a quarter at 3 of 36 sites of Pd and 12 of 55 of Pt."], "caution": "Some of these results are doubtful; see the notes after them.", "structure": {"cell": {"a": 14.202}, "sites": [["La", "16e", 0.1036, 0.1036, 0.1036], ["La", "24f", 0.3144, 0, 0], ["La", "24g", 0.5519, 0.25, 0.25], ["Pd", "16e", 0.8934, 0.8934, 0.8934], ["Zn", "16e", 0.3253, 0.3253, 0.3253]], "relaxed_in": "r²SCAN", "starting_structure": "a guess, made by putting other elements into a known structure and scaling its cell"}, "values": {"sites": {"La1": {"Vzz_1e21_V_per_m2": -12.5, "asymmetry": 0.0, "Vzz_axis": "along ⟨111⟩", "isotope": "139La", "quadrupole_coupling_size_MHz": 62.3, "highest_NQR_line_MHz": 13.4}, "La2": {"Vzz_1e21_V_per_m2": -3.54, "asymmetry": 0.14, "Vzz_axis": "along ⟨110⟩ (towards a neighbouring Zn)", "isotope": "139La", "quadrupole_coupling_size_MHz": 17.6, "highest_NQR_line_MHz": 3.77}, "La3": {"Vzz_1e21_V_per_m2": 6.34, "asymmetry": 0.58, "Vzz_axis": "along ⟨110⟩", "isotope": "139La", "quadrupole_coupling_size_MHz": 31.6, "highest_NQR_line_MHz": 6.53}, "Pd": {"Vzz_1e21_V_per_m2": 14.0, "asymmetry": 0.0, "isotope": "105Pd", "quadrupole_coupling_size_MHz": 223, "highest_NQR_line_MHz": 66.9}, "Zn": {"Vzz_1e21_V_per_m2": 1.17, "asymmetry": 0.0, "isotope": "67Zn", "quadrupole_coupling_size_MHz": 3.46, "highest_NQR_line_MHz": 1.04}}}, "ground_state": {"method": "r²SCAN", "program": "our DFT code", "energy_above_hull_meV_per_atom": 48, "magnetic_order": "none"}, "notes_on_the_results": {"notes": ["At Pd and Zn, a coarser mesh of k-points may change the gradient by up to a quarter, or by 0.04 × 10²¹ V/m² where it is small."]}, "run_times": {"this_property": ["Our DFT code, r²SCAN single point with electric field gradients (24 atoms, 7×7×7 k-mesh): 59 s on 16 vCPUs (Intel Xeon).", "Our DFT code, r²SCAN single point with electric field gradients (24 atoms, 5×5×5 k-mesh): 82 s on 4 vCPUs (Intel Xeon).", "Together these used 21 vCPU-minutes."]}}